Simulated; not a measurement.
{"formula": "Y2Si2O7", "space_group": "P-1", "property": "surface energy and band edges", "of": {"face": "(0 1 -1)", "termination": "O, with YO at 0.32 Å beneath it as cut"}, "method": {"name": "r²SCAN on a slab, with HSE06 for the band edges that are marked so", "program": "dft", "known_error": "In our tests on ten faces, ionisation energies were on average 0.4 eV off in HSE06 and 0.8 in r²SCAN, and up to 1.1 and 1.7 too low (MgO), and seven faces' affinities 0.3 and 0.4 eV off on average, and up to 0.9 and 1.2; the surface energy is untested."}, "notes": ["The band edges are the crystal's own, and leave out the face's states in the gap.", "The cut breaks 15.9 Y–O (2.19 to 2.52 Å) bonds per nm², for the two new faces together.", "The slab is bare and stoichiometric. A learned potential (PET-OMat) chose its cut and starting positions, from which r²SCAN relaxed it, with its middle held. A reconstruction may have been missed.", "The remaining notes are on the crystal's structure and ground state.", "A real form can lie above another if it is made at high pressure or temperature. DFT can also misrank two forms, as r²SCAN puts rutile above anatase, and hcp Co above bcc.", "The gap in r²SCAN is typically 20 to 30% too narrow, by our tests."], "caution": "Some of these results are doubtful; see the notes after them.", "values": {"surface_energy_J_per_m2": 1.22, "ionisation_energy_eV": 6.75, "electron_affinity_eV": 1.29, "ionisation_energy_hse06_eV": 7.54, "electron_affinity_hse06_eV": 1.0, "gap_at_face_eV": 4.48, "filled_surface_states_above_valence_top_eV": 0.35, "empty_surface_states_below_conduction_bottom_eV": 0.63, "tensile_surface_stress_averaged_over_directions_N_per_m": 1.0, "outer_atoms_move_out_from_slab_middle_A": {"O": 0.01}}, "structure": {"cell": {"a": 6.608, "b": 6.637, "c": 12.031, "alpha": 94.32, "beta": 91.03, "gamma": 91.83}, "sites": [["Y", "2i", 0.0496, 0.328, 0.1155], ["Y", "2i", 0.1168, 0.0909, 0.3584], ["Y", "2i", 0.3278, 0.8264, 0.1086], ["Y", "2i", 0.3693, 0.219, 0.6332], ["Si", "2i", 0.1442, 0.6262, 0.3808], ["Si", "2i", 0.1549, 0.1486, 0.8844], ["Si", "2i", 0.3775, 0.7251, 0.5947], ["Si", "2i", 0.4882, 0.6659, 0.8247], ["O", "2i", -0.0001, 0.6671, 0.0816], ["O", "2i", 0.0026, 0.9858, 0.8145], ["O", "2i", 0.0372, 0.2283, 0.5753], ["O", "2i", 0.0738, 0.4176, 0.3122], ["O", "2i", 0.2274, 0.9041, 0.6233], ["O", "2i", 0.2318, 0.0841, 0.0041], ["O", "2i", 0.288, 0.7811, 0.3136], ["O", "2i", 0.2863, 0.5741, 0.4897], ["O", "2i", 0.3003, 0.7058, 0.9057], ["O", "2i", 0.3478, 0.212, 0.8141], ["O", "2i", 0.3548, 0.488, 0.1261], ["O", "2i", 0.3823, 0.1373, 0.2114], ["O", "2i", 0.402, 0.569, 0.6947], ["O", "2i", 0.4142, 0.1732, 0.447]], "relaxed_in": "r²SCAN", "starting_structure": "a measured one from the Crystallography Open Database", "slab": {"atoms": 132, "thickness_A": 18.0, "surface_cell": {"a": 6.61, "b": 13.29, "gamma": 88.2}}}, "ground_state": {"method": "r²SCAN", "program": "dft", "energy_above_hull_meV_per_atom": 7, "magnetic_order": "none"}, "notes_on_the_results": {"notes": ["The surface stress isn't converged with thickness: a thinner slab gives 0.5 N/m.", "Another cut of this face gives 1.09 J/m².", "The remaining notes are on the crystal's structure and ground state.", "The crystal lies 7 meV per atom above another structure of this formula, a measured one (COD 2013549) in space group C2/m."]}, "run_times": {"this_property": ["The learned potential PET-OMat, first guess at the structure, which DFT may not use (44 atoms): 21 s on 4 vCPUs (AMD EPYC).", "The learned potential PET-OMat, screening and relaxations of candidate slabs, 4 runs: from 5.2 min (at most 128 atoms, 1 face) to 19 min (at most 200 atoms, 6 faces) on 16 vCPUs (AMD EPYC), summing to 49 min.", "r²SCAN relaxation in a fixed cell, 10 runs (cell with vacuum): from 21 s (44 atoms, 9 k-points, 6 steps) to 76 s (132 atoms, 6 k-points, 7 steps) on 16 vCPUs (AMD EPYC), summing to 8.0 min.", "r²SCAN single point, 17 runs: from 13 s (88 atoms, 2 k-points, cell with vacuum) to 76 s (132 atoms, 8 k-points, cell with vacuum) on 16 vCPUs, summing to 9.6 min.", "r²SCAN single point, 2 runs (44 atoms, 4 k-points, cell with vacuum): 25 to 27 s each on 4 vCPUs (AMD EPYC).", "r²SCAN single point with band energies, 7 runs: from 7 s (44 atoms, 12 k-points, bands at 1 k-point) to 2.1 min (132 atoms, 8 k-points, bands at 17 k-points, cell with vacuum) on 16 vCPUs (AMD EPYC), summing to 8.2 min.", "HSE06 single point with band energies (44 atoms, 12 k-points, bands at 1 k-point): 36 s on 16 vCPUs (AMD EPYC).", "HSE06 single point, 5 runs (cell with vacuum): from 33 s (44 atoms, 4 k-points) to 66 s (88 atoms, 2 k-points) on 16 vCPUs, summing to 4.4 min.", "Together these used 21 vCPU-hours.", "These runs were for 5 cuts of its faces together."]}}